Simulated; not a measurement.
{"formula": "ZrMn4Al", "space_group": "F-43m", "property": "electric field gradients and quadrupole couplings", "method": {"name": "r²SCAN", "program": "dft", "known_error": "In our tests on 74 crystals, none a known magnet or with a U, 83 quadrupole couplings lay typically 10% from the measured ones, but small ones can be far off, and in four salts with nearly degenerate d orbitals Fe's Mössbauer splittings were mostly 1.6 to 3 times too large."}, "notes": ["The gradients are for atoms at rest. Vzz is the tensor's principal value of largest size. A coupling is the size of eQVzz/h, for the isotope's tabulated quadrupole moment Q (Stone, IAEA, INDC(NDS)-0833, 2021).", "The gradients are those of the magnetic state, whose order, uneven filling of the orbitals or slight distortion can give a site a gradient or an asymmetry that the structure's symmetry forbids. Where it makes a site's atoms differ, the largest is given. An NQR line leaves out the hyperfine field of that order, which would split it.", "The remaining notes are on the crystal's structure and ground state.", "r²SCAN can give a metal moments that are too large, or that the real one lacks, and can choose the wrong order."], "caution": "Some of these results are doubtful; see the notes after them.", "structure": {"cell": {"a": 7.09}, "sites": [["Zr", "4a", 0, 0, 0], ["Mn", "16e", 0.6235, 0.6235, 0.6235], ["Al", "4c", 0.25, 0.25, 0.25]], "relaxed_in": "r²SCAN", "starting_structure": "a calculated one from the Alexandria database"}, "values": {"sites": {"Zr": {"Vzz_1e21_V_per_m2": -3.21, "asymmetry": 0.0, "isotope": "91Zr", "quadrupole_coupling_size_MHz": 13.6, "highest_NQR_line_MHz": 4.09}, "Mn": {"Vzz_1e21_V_per_m2": -3.72, "asymmetry": 0.76, "Vzz_axis": "at 49° to its shortest bond (to Mn)", "isotope": "55Mn", "quadrupole_coupling_size_MHz": 29.7, "highest_NQR_line_MHz": 8.16}, "Al": {"Vzz_1e21_V_per_m2": -0.37, "asymmetry": 0.0, "isotope": "27Al", "quadrupole_coupling_size_MHz": 1.31, "highest_NQR_line_MHz": 0.393}}}, "ground_state": {"method": "r²SCAN", "program": "dft", "energy_above_hull_meV_per_atom": 82, "magnetic_order": "antiferromagnetic"}, "notes_on_the_results": {"notes": ["By Löwdin's projections, Mn's d orbitals hold 5.80 electrons, and dxy + dx²−y² − (dxz + dyz)/2 − dz² is −0.09, with z along the axis of Vzz. These counts move charge from anions to cations, so they compare only between sites with like neighbours, and to about 0.03 electron. A positive imbalance makes Vzz more positive, but uneven p orbitals, which aren't counted, often outweigh it.", "At Zr and Al, a coarser mesh of k-points may change the gradient by up to a quarter, or by 0.04 × 10²¹ V/m² where it is small.", "The remaining notes are on the crystal's structure and ground state.", "In its magnetic order, a distortion strains the crystal by up to 1.3% and shifts atoms by up to 0.04 Å, which is averaged out in the structure that is given."]}, "run_times": {"this_property": ["r²SCAN single point with electric field gradients, 2 runs (12 atoms, spin-polarised): 23 s (490 k-points) and 40 s (1,134 k-points) on 16 vCPUs (AMD EPYC).", "r²SCAN single point (12 atoms, 490 k-points, spin-polarised): 40 s on 16 vCPUs (AMD EPYC).", "Together these used 27 vCPU-minutes."]}}